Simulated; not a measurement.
{"step": "TaCl5* → TaCl4* + Cl*", "covered_by": "I*, 6 in the cell, or 4.3 a nm²", "face": "Al₃Ta(110)", "about": "Part of a network of reactions for the thermal atomic layer deposition of Al3Ta on itself. The slab was cut from the crystal at rev-vdW-DF2's lattice (a = 3.846, c = 8.550 Å), and is 8.1 Å thick, with its lowest 57% of atoms held and Al outermost. In rev-vdW-DF2 it had the lowest surface energy of 23 endings of 9 low-index faces that aren't polar, each in its smallest cell, at chemical potentials midway between those of the film's equilibria with its two neighbouring solids. In rev-vdW-DF2's tests of this slab with Cl, CO and an adatom, a finer k-mesh than the energies' moved an energy of adsorption by up to 0.01 eV (0.7%), a wider cell (where the site was the same) by 0.01 eV (0.6%), and more held layers by 0.04 eV (2.3%), where the percentages are of those energies' mean size.", "method": "Plane-wave PAW DFT in our DFT code. rev-vdW-DF2 made the structures and vibrations, from starts that learned potentials proposed, and r²SCAN+rVV10, optB88-vdW and RPBE are single points on those structures. optB88-vdW is close kin to rev-vdW-DF2, so their agreement shows little. RPBE has no dispersion, so it binds large fragments too weakly, to the slab and to each other. A star marks what is adsorbed. Energies are electronic, with no zero-point energy unless they say so. PET-MAD ran with D3 dispersion. The slab is Al66Ta18, with its lowest 48 atoms held, in a cell of 1.40 nm² by 30 Å, with a dipole correction. Its k-mesh is 2×2 shifted for structures and 3×3 for energies, which are extrapolated from a Gaussian smearing of 0.2 eV. Each energy had a search for lower electronic states. rev-vdW-DF2's also tested for a magnet, and the other methods have spin only where it found one. In a bond or a structure the slab's atoms are marked (s) and the layer's (l), and z is from the slab's highest atom under the layer alone. Atoms count as bonded within 1.22 times the sum of their covalent radii plus 0.1 Å, and hollows of different stacking aren't told apart. Wavenumbers are with the slab held still, so by the reduced mass the stretch of a bond to one of its atoms is too low, by up to about half where that atom is much the lighter. The layer is held still too, so the stretch of a heavy atom's bond to one of its light atoms can be several times too low. The layer's copies are spectators, and whatever the equation names is added to them. Every structure has that same count, which stay whole on the slab but are arranged anew, and its energy is taken against the layer alone, as its own search arranged it, which needn't be the lowest way. What is added can squeeze the spectators into the rest of a small cell, which can cost more than on a wide face at this coverage. Only a metal atom that is added, bare or in a complex, may bond to spectators, and not if one of its ligands is their like. Any other bond to one counts as another species, and so as another step. Whether such a layer would form, or last at a process's temperature, isn't tested here. Each reactant and product is at its lowest found, in a cell of its own with the whole layer. But TaCl5* was sought by landing the free molecule, so a lower form may lie behind a barrier. A path may pass through such a form, and the values still count from the given one.", "the_layer_alone_in_rev-vdW-DF2": {"copies_by_their_bonds": {"I to 2 Al": 6}}, "search": "The learned potential PET-MAD began 18 scans and 40 guesses with the bonds half made, tried tops in 64 further arrangements of the spectators, and refined the lowest. DFT tried 3 of its lowest paths, and a lower one may exist. Moves between sites, of the spectators too, are taken to be faster than the step.", "known_errors": ["Against 15 barriers of small molecules on Ru, Rh, Ir and NiAl, derived from measurements (three are those of functionals that match molecular beams, one of them RPBE), the mean absolute error was 0.41 eV (46% of the mean size) in rev-vdW-DF2, 0.50 (55%) in r²SCAN+rVV10, 0.35 (39%) in optB88-vdW and 0.16 (18%) in RPBE. On average rev-vdW-DF2 put the 7 from the gas 0.56 eV (77%) too low, the 5 splittings on the surface 0.29 eV (31%) too low and the 3 recombinations 0.28 eV (22%) too high. In rev-vdW-DF2, 29 differences between them of over 0.2 eV (0.87 on average) were 58% off, and 86% had the right sign. So rev-vdW-DF2 missed our pass mark (0.2 eV and 25%, with differences under 50% off and 85% right in sign). RPBE met it. Trends between faces are barely tested. No measured case had a halogen, a precursor or a large ligand, or was on Mo or a silicide.", "In all 26 whole reactions that were checked against tabulated enthalpies (of metal halides, carbonyls and RuO₄), all four methods put the way from the gaseous precursor to the film too far uphill, by a mean 1.6 to 1.9 eV a molecule (47% to 57% of the mean size). Their spread doesn't show this error, and how it's shared among the steps is unknown.", "That check is of clean faces. Among spectators only two values were checked, water's binding among O on Ru and CO's barrier to burning among O on Rh (with 0.44 of a layer, against the measured 0.5), and the mean absolute error was 0.18 eV (20% of the mean size) in rev-vdW-DF2, 0.33 (37%) in r²SCAN+rVV10, 0.18 (21%) in optB88-vdW and 0.27 (30%) in RPBE. These are too few for a pass.", "A lower arrangement may exist. A fragment that is no step's reactant has seldom had such a start.", "Of 161 random states and tops on covered faces, a search twice as long from another seed found one lower by over 0.1 eV for 29 (18%), by 1.12 eV at most, and only a higher one for 25. It found one for 1 of the 2 that had none.", "In 14 random cases with no spin in the narrower cells, VASP's r²SCAN+rVV10 gave the saddles' heights over their two ends within 0.008 eV of this program's on average (1.0% of their mean size), and 0.04 eV at worst."], "outcome": "The top is a saddle that was converged on DFT's forces, with a negative curvature along its mode. DFT relaxations from its two sides gave the structures before and after it. Those could stop at 0.05 eV/Å, so either may be a shelf and no true minimum.", "top_above_the_reactants_eV": {"covered": {"rev-vdW-DF2": 0.56, "r²SCAN+rVV10": 0.58, "optB88-vdW": 0.55, "RPBE": 0.3, "range": "0.28 eV, 56% of their mean size (0.03 eV without RPBE)"}, "clean": {"rev-vdW-DF2": 0.28, "r²SCAN+rVV10": 0.36, "optB88-vdW": 0.3, "RPBE": 0.31}}, "top_above_the_free_molecule_eV": {"covered": {"rev-vdW-DF2": -0.19, "r²SCAN+rVV10": -0.21, "optB88-vdW": -0.36, "RPBE": 1.08, "range": "1.44 eV, 313% of their mean size (0.17 eV without RPBE)", "signs": "differ, but only by RPBE's"}, "clean": {"rev-vdW-DF2": -2.02, "r²SCAN+rVV10": -2.21, "optB88-vdW": -2.03, "RPBE": -0.62}}, "top_above_the_products_eV": {"covered": {"rev-vdW-DF2": 0.67, "r²SCAN+rVV10": 0.92, "optB88-vdW": 0.41, "RPBE": -0.89, "range": "1.81 eV, 251% of their mean size (0.51 eV without RPBE)"}, "clean": {"rev-vdW-DF2": 1.24, "r²SCAN+rVV10": 1.22, "optB88-vdW": 1.23, "RPBE": 1.26}}, "reaction_energy_eV": {"covered": {"rev-vdW-DF2": -0.11, "r²SCAN+rVV10": -0.34, "optB88-vdW": 0.13, "RPBE": 1.19, "range": "1.53 eV, 346% of their mean size (0.47 eV without RPBE)", "signs": "differ"}, "clean": {"rev-vdW-DF2": -0.96, "r²SCAN+rVV10": -0.86, "optB88-vdW": -0.94, "RPBE": -0.95}}, "rise_of_the_top_from_the_clean_face_eV": {"rev-vdW-DF2": 1.82, "r²SCAN+rVV10": 2.0, "optB88-vdW": 1.67, "RPBE": 1.69, "range": "0.33 eV, 18% of their mean size (0.33 eV without RPBE)", "signs": "agree"}, "rates": {"about": "By transition-state theory, at kT/h over the highest in free energy of the top and the two sides, with no tunnelling, diffusion or count of equivalent paths. Where two fragments meet, a constant is per site, and is to be multiplied by both coverages. The adsorbate's atoms vibrate harmonically on a rigid slab, with imaginary modes and those under 50 cm⁻¹ raised to that, which understates the entropy of what is loosely bound. They leave out the layer's own vibrations and the entropy of its arrangements.", "°C": [200, 300, 400], "forward": {"rev-vdW-DF2_zero_point_change_to_the_top_eV": -0.01, "rev-vdW-DF2_prefactor_over_the_top_at_300_°C_per_s": "4.8e+12", "log10_rate_constant_per_s": {"rev-vdW-DF2": [6.8, 7.8, 8.6], "r²SCAN+rVV10": [6.6, 7.7, 8.4], "optB88-vdW": [6.9, 7.9, 8.6], "RPBE": [-0.2, 2.1, 3.7], "range": [7.1, 5.8, 4.9], "range_without_RPBE": [0.3, 0.2, 0.2]}}, "backward": {"rev-vdW-DF2_zero_point_change_to_the_top_eV": 0.0, "rev-vdW-DF2_prefactor_over_the_top_at_300_°C_per_s": "1.7e+13", "log10_rate_constant_per_s": {"rev-vdW-DF2": [6.1, 7.4, 8.3], "r²SCAN+rVV10": [3.5, 5.2, 6.4], "optB88-vdW": [8.9, 9.6, 10.2], "RPBE": [13.0, 13.1, 13.1], "range": [9.5, 7.9, 6.7], "range_without_RPBE": [5.4, 4.4, 3.8]}}, "from_the_gas": {"about": "Of an ideal gas that is trapped at every collision, and then either leaves or takes this step, on 15 sites a nm². It assumes a free way to where the path begins, which may be a ready hole in the layer, so the real chance may be orders of magnitude lower.", "collisions_per_site_and_s_at_10_Pa": [4300.0, 3900.0, 3600.0], "log10_chance_per_collision_if_the_way_in_is_free": {"rev-vdW-DF2": [-3.1, -3.3, -3.3], "r²SCAN+rVV10": [-3.0, -3.1, -3.2], "optB88-vdW": [-1.3, -1.8, -2.1], "RPBE": [-26.4, -22.5, -19.7], "range": [25.1, 20.7, 17.6], "range_without_RPBE": [1.8, 1.5, 1.2]}}}, "in_rev-vdW-DF2": {"apart": {"TaCl5*": "Cl to 1 Al; Ta to a spectator's I", "TaCl4*": "Ta to 4 Al and 1 Ta; Cl to 1 Al (×3)", "Cl*": "Cl to 2 Al"}, "along_the_path": {"before": {"eV_against_the_top_on_the_structures_mesh": -0.32, "parting_Ta1–Cl2_Å": 2.61, "bonded": "Cl to 1 Al; Ta to a spectator's I"}, "top": {"eV_against_the_top_on_the_structures_mesh": 0.0, "parting_Ta1–Cl2_Å": 3.96, "bonded": "Cl to 1 Al; Ta to a spectator's I"}, "after": {"eV_against_the_top_on_the_structures_mesh": -0.02, "parting_Ta1–Cl2_Å": 4.39, "bonded": "Cl to 1 Al; Ta to a spectator's I"}}, "at_the_top": {"bonds_to_the_slab_Å": {"Cl2–Al(s)": [2.2]}, "own_bonds_Å": {"Ta1–Cl3": 2.28, "Ta1–Cl4": 2.31, "Ta1–Cl5": 2.29, "Ta1–Cl6": 2.26}, "bader_charge_e": -0.53, "bader_charges_e": {"Ta1": 2.26, "Cl2": -0.82, "Cl3": -0.48, "Cl4": -0.49, "Cl5": -0.53, "Cl6": -0.46}, "work_function_eV": {"the_layer_alone": 5.0, "with_it": 5.0}, "wavenumbers_cm-1": "13i 16 35 50 59 74 79 92 106 116 143 152 173 276 342 371 384 396", "to_the_nearest_spectators_Å": ["Ta1–I(l) 2.77", "Cl5–I(l) 3.58", "Cl5–I(l) 3.88"], "structure_Å": "Ta1 0.00 0.00 4.72; Cl2 -3.14 -0.03 2.30; Cl3 -1.88 1.09 5.41; Cl4 -0.40 -1.69 6.25; Cl5 0.41 -1.58 3.12; Cl6 1.89 0.73 5.73; Al(s) -3.22 0.24 0.13; I(l) 0.21 1.84 2.66; I(l) -2.00 -4.12 2.38; I(l) 3.80 0.14 2.33"}}, "notes": ["TaCl5* is bound differently on the clean face (Ta to 4 Al and 1 Ta; Cl to 1 Al (×4)), so the two faces' values are of unlike states.", "The two faces' tops are bound in unlike ways, so their difference includes a change of path.", "Where a top lies below the reactants or the products, the barrier is only the rise to the higher of those.", "In RPBE the reactant lies above the free molecule at this structure, so barriers and rates from that state mean little there."], "doubts": ["The barrier to getting through the layer from the gas has no estimate here, and may be what limits this step.", "Some of these results are doubtful; see the notes after them."], "notes_on_the_results": {"doubts": ["In rev-vdW-DF2 1 of 5 starts of TaCl4* didn't stay as they were. The lowest of those moved an atom of the surface by 1.9 Å, 0.81 eV below the given state, which may be short-lived.", "TaCl4* on the clean face had the program's warning on its electronic state: unconfirmed state.", "The clean face's top had the program's warning on its electronic state: unconfirmed state."]}, "run_times": ["a search for a fragment's layers with the learned potential PET-MAD (102 atoms): 1,970 s on 16 vCPUs (AMD EPYC).", "anneals by molecular dynamics, and relaxations with a learned potential, and not DFT (90 atoms): 103 s on one shared H100.", "relaxations with a learned potential, and not DFT (90 atoms): 1 s on one shared H100.", "rev-vdW-DF2 relaxation of a slab in our DFT code, 3 runs (90 atoms): 59 to 138 s each on 16 vCPUs (AMD EPYC).", "rev-vdW-DF2 single point on a slab in our DFT code, with a search for lower electronic states, 4 runs (90 to 96 atoms): 34 to 1,026 s each on 16 vCPUs (AMD EPYC, Intel Xeon).", "a search for a fragment's poses with the learned potential PET-MAD (90 atoms): 1,023 s on 16 vCPUs (Intel Xeon).", "a search for a step's saddles with the learned potential PET-MAD, 2 runs (90 to 96 atoms): 543 to 1,218 s each on 16 vCPUs (AMD EPYC, Intel Xeon).", "a search for a fragment's poses among spectators with the learned potential PET-MAD (96 atoms): 1,335 s on 16 vCPUs (Intel Xeon).", "rev-vdW-DF2 search for a saddle and its ends in our DFT code, with the learned potential PET-MAD choosing the steps (96 atoms): 1,622 s on 16 vCPUs (Intel Xeon).", "r²SCAN+rVV10 single point on a slab in our DFT code, with a search for lower electronic states, 2 runs (90 to 96 atoms): 269 to 451 s each on 16 vCPUs (AMD EPYC, Intel Xeon).", "optB88-vdW single point on a slab in our DFT code, with a search for lower electronic states, 2 runs (90 to 96 atoms): 100 to 103 s each on 16 vCPUs (AMD EPYC, Intel Xeon).", "RPBE single point on a slab in our DFT code, with a search for lower electronic states, 2 runs (90 to 96 atoms): 64 to 96 s each on 16 vCPUs (Intel Xeon).", "rev-vdW-DF2 force constants of an adsorbate by finite differences in our DFT code (96 atoms): 2,080 s on 16 vCPUs (Intel Xeon)."]}